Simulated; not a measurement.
{"material": "amorphous As₁₇Te₆₄Se₁₉", "nominal_atomic_percent": {"As": 17.0, "Se": 19.0, "Te": 64.0}, "how_its_cells_were_made": "A learned potential (a NEP) cooled 6 melts of about 100 atoms (starting temperature 1200 K) at 0.7 K/ps, under 0.3 GPa, and another, PET-MAD, annealed them. VASP, in r²SCAN+rVV10 without spin, then relaxed each glass's atoms and volume at 0 K. The melts were cooled under a load, which was chosen to bring six trial glasses near their measured densities. So fast a quench leaves more disorder than a real glass has, and the composition may really crystallise or unmix.", "cell": "Number 1 of 6. One cell's values scatter about the glass's.", "atoms_in_the_cell": {"As": 16, "Se": 19, "Te": 63}, "structure": {"method": "A learned potential's quench, last relaxed in r²SCAN+rVV10 by our DFT code.", "cubic_cell_side_angstrom": 14.87, "positions_angstrom": {"As": [[8.07, 13.17, 11.88], [8.73, 2.6, 1.06], [4.58, 5.26, 8.84], [11.87, 3.43, 3.12], [13.11, 13.3, 14.77], [9.03, 14.79, 3.12], [5.2, 5.89, 2.81], [14.23, 7.2, 3.73], [2.08, 12.55, 3.56], [3.78, 0.76, 0.36], [1.41, 12.23, 6.96], [6.42, 10.96, 14.83], [7.98, 10.23, 9.53], [2.77, 4.1, 13.49], [11.55, 3.92, 7.22], [1.95, 3.3, 2.94]], "Se": [[6.77, 13.24, 13.93], [2.77, 5.39, 0.61], [14.02, 3.72, 1.99], [12.8, 8.89, 2.79], [0.1, 12.43, 4.97], [1.83, 2.11, 14.73], [11.74, 5.35, 4.59], [8.38, 10.79, 11.86], [10.67, 4.11, 1.19], [11.16, 12.95, 13.38], [0.68, 13.98, 10.22], [7.3, 5.39, 1.7], [11.16, 1.67, 6.54], [10.07, 1.18, 12.6], [9.43, 0.3, 0.79], [8.4, 2.24, 3.41], [5.69, 11.83, 2.03], [8.35, 7.9, 9.6], [5.25, 8.33, 2.49]], "Te": [[4.53, 3.48, 5.98], [4.75, 11.79, 6.05], [8.1, 11.27, 3.47], [12.23, 3.45, 9.88], [4.21, 12.45, 9.8], [8.99, 4.61, 7.64], [9.48, 6.74, 3.97], [1.15, 9.76, 9.86], [7.7, 2.41, 8.67], [3.02, 8.0, 14.32], [6.62, 5.94, 14.16], [3.8, 14.42, 12.85], [0.62, 1.36, 4.25], [11.78, 12.4, 2.05], [1.11, 14.29, 1.88], [4.93, 9.73, 10.14], [8.69, 3.27, 11.95], [7.05, 8.58, 4.33], [10.66, 10.56, 4.81], [3.58, 14.17, 5.11], [12.56, 7.48, 11.75], [6.56, 5.56, 5.12], [9.77, 8.39, 6.37], [7.39, 12.38, 6.02], [0.22, 4.46, 12.59], [3.56, 3.16, 10.01], [12.54, 2.04, 12.84], [13.1, 0.99, 0.48], [14.54, 10.27, 12.28], [12.43, 12.86, 11.16], [1.87, 6.15, 8.24], [14.19, 5.96, 0.7], [10.85, 5.86, 10.31], [5.14, 8.73, 7.53], [0.01, 3.14, 6.52], [2.91, 6.76, 11.88], [6.41, 1.74, 12.22], [1.81, 8.12, 3.13], [6.47, 1.37, 6.41], [2.42, 8.73, 6.94], [1.22, 10.37, 1.6], [11.71, 6.65, 14.26], [4.52, 2.61, 3.3], [14.24, 11.31, 8.37], [10.6, 10.26, 8.77], [8.55, 7.85, 13.48], [5.59, 6.62, 10.89], [6.64, 13.69, 9.62], [1.46, 12.16, 13.26], [13.48, 0.85, 7.51], [13.91, 8.61, 6.05], [8.88, 9.77, 0.56], [13.81, 6.7, 7.98], [1.72, 14.71, 7.94], [10.92, 12.59, 7.31], [1.28, 0.78, 12.17], [1.94, 5.09, 4.87], [13.81, 9.22, 0.44], [5.58, 2.71, 14.71], [0.78, 3.67, 9.84], [3.73, 10.6, 13.19], [10.72, 14.39, 9.62], [11.63, 14.48, 3.84]]}}, "density": {"method": "The volume that VASP's r²SCAN+rVV10 gave after the learned potential's quench.", "known_error": "It was about 4% under the measured density in 32 chalcogenide glasses and films.", "g_per_cm3": 5.42}, "thermal_conductivity": {"method": "Calculated by the harmonic theory of Allen and Feldman, in r²SCAN+rVV10 without spin, by our plane-wave PAW DFT code. That relaxed the cell's atoms again at its volume, to 0.003 eV/Å, and found its force constants by perturbation theory, at 300 eV and Γ. They were interpolated to 4×4×4 wavevectors. The long-ranged forces of the Born charges are left out in this cell, where the filled and empty levels at that k-point, which may be a defect's, lie within 0.5 eV, and the levels there are smeared by 0.05 eV. A mode's diffusivity sums its couplings to the others by the heat flux, and we gave that sum's delta function a Gaussian's standard deviation of 0.27 meV, which is four spacings of the lower half of the modes. The modes have Bose–Einstein statistics, and the structure is frozen at every temperature. Anharmonicity, the long free paths of sound waves, any electrons' heat and a film's interfaces are left out.", "known_error": "It usually reads low, and it failed its check on changes. For about 35 chalcogenide glasses and films at room temperature, it gave a median of about 0.75 of the measured value, and 0.6 to 1.15 for eight in ten. Most bulk selenides read about 0.7, as did Ge₂Sb₂Te₅, the best-measured film, while one laboratory's films and two Te-rich glasses mostly read high. It followed the changes among bulk Ge–Ga–Se glasses, but among like tellurides it did worse than assuming none. Other temperatures are unchecked, and many such glasses soften or crystallise below 600 K.", "cautions": ["Some of these results are doubtful; see the notes after them."], "at_300_k_w_per_m_k": 0.141, "along_x_y_and_z_at_300_k_w_per_m_k": [0.128, 0.132, 0.163], "by_temperature_w_per_m_k": {"100 K": 0.134, "150 K": 0.138, "200 K": 0.14, "250 K": 0.14, "300 K": 0.141, "400 K": 0.141, "500 K": 0.142, "600 K": 0.142}, "notes_on_the_results": {"cautions": ["In this cell, some interpolated modes away from Γ are imaginary, and are left out."]}}, "run_times": ["r²SCAN+rVV10 relaxation, perturbation theory and Allen–Feldman sums in our DFT code (98 atoms): 1,200 s on 16 vCPUs (AMD EPYC)."]}